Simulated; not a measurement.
{"formula": "GeSi", "space_group": "F-43m", "property": "band gap under pressure", "method": {"name": "r²SCAN, from cells of slightly less and more volume with the shape and atoms relaxed, at 0 K", "program": "dft", "known_error": "In our tests of r²SCAN on nine mostly stiff crystals without moments, the gap's dE/d ln V was on average 1.0 eV from the measured one and its dE/dP 7 meV per GPa, though a soft crystal's error per GPa can be many times that."}, "values": {"gap_slope_with_pressure_meV_per_GPa": -17.9, "gap_slope_with_log_volume_eV": 1.51, "least_direct_gap_slope_with_log_volume_eV": -11.0, "hydrostatic_bulk_modulus_GPa": 84.4}, "structure": {"cell": {"a": 5.545}, "sites": [["Ge", "4a", 0, 0, 0], ["Si", "4c", 0.25, 0.25, 0.25]], "relaxed_in": "r²SCAN", "starting_structure": "a calculated one from the Materials Project"}, "ground_state": {"method": "r²SCAN", "program": "dft", "energy_above_hull_meV_per_atom": 13, "band_gap_eV": 0.78, "magnetic_order": "none"}, "notes_on_the_results": {"notes": ["With 2% less and more volume (steps of 0.02 in ln V), and the shape and atoms relaxed, the pressure changes by +1.76 and −1.61 GPa, which is a bulk modulus of 84.4 GPa.", "The r²SCAN gap changes by −31 meV when squeezed and by +30 meV when stretched, so dE/d ln V is 1.51 eV and dE/dP is −17.9 meV per GPa.", "The least direct gap changes by +222 meV when squeezed and by −219 meV when stretched, so its dE/d ln V is −11.02 eV and its dE/dP is 130.5 meV per GPa.", "The remaining notes are on the crystal's structure and ground state.", "At its size, the gap in r²SCAN is typically 20 to 40% too narrow, by our tests, and can be under half the real one."]}, "run_times": {"this_property": ["r²SCAN relaxation in a fixed cell, 3 runs (2 atoms, 1,024 k-points, 1 step): 4 s each on 4 vCPUs (AMD EPYC), summing to 12 s.", "r²SCAN single point with band energies, 3 runs (2 atoms, 8×8×8 k-mesh, bands at 34 k-points): 4 s each on 4 vCPUs (AMD EPYC), summing to 12 s.", "Together these used 96 vCPU-seconds."]}}